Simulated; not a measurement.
{"formula": "Pd3CuS", "space_group": "P2_1", "property": "optical response and colour of a metal", "method": {"name": "r²SCAN", "program": "dft", "known_error": "In our tests on 21 metals, its reflectance near 633 nm missed the measured one by 4 percentage points in the median, but by 19 to 28 in copper, TiN and AuAl₂, and in an earlier test by 38 in VN."}, "notes": ["The spectrum is that of independent particles, without local fields or spin–orbit coupling. The free electrons' damping isn't calculated, but taken as 0.1 eV. The transitions between bands are smeared by 0.1 eV, and their lifetimes, which would smooth peaks and dips, are left out.", "A reflectance is a flat surface's at normal incidence, and the colour is that of its mirror reflection in daylight. They and ε are means over polarisations. The film is free-standing and has that mean ε, and the sunlight is AM1.5G. The sphere is far smaller than the wavelength, and a value for a range is a mean over photon energy.", "r²SCAN puts the filled d bands of Cu too high, so any transitions from them begin too low, in a true metal by some tenths of an eV.", "The lowest plasmon is taken as the first energy at which ε₁ rises through zero with an ε₂ under 2, or under 5 if that zero is sharp."], "structure": {"cell": {"a": 5.378, "b": 4.371, "c": 6.357, "beta": 91}, "sites": [["Pd", "2a", 0.171, 0, 0.2208], ["Pd", "2a", 0.2119, 0.4944, 0.5107], ["Pd", "2a", 0.3134, 0.5073, 0.9789], ["Cu", "2a", 0.1122, 0.9896, 0.8016], ["S", "2a", 0.482, 0.1926, 0.7121]], "relaxed_in": "r²SCAN", "starting_structure": "a calculated one from the Alexandria database"}, "values": {"unscreened_plasma_energy_of_free_electrons_eV": 2.94, "least_unscreened_plasma_energy_over_polarisations_eV": 2.68, "polarisation_of_plasmon_and_onset": "in the direction in which the crystal conducts best", "lowest_plasmon_eV": null, "interband_onset_eV": null, "reflectance_percent": {"450 nm": 53, "550 nm": 59, "633 nm": 61, "650 nm": 61}, "permittivity_at_633_nm": {"ε1": -6.3, "ε2": 22}, "interband_ε2": {"0.5 eV": 57, "0.75 eV": 55, "1 eV": 47, "1.25 eV": 35, "1.5 eV": 28, "2 eV": 20, "3 eV": 9.5, "5 eV": 6.5}, "plasmonic_quality_−ε1/ε2_at_633_nm": 0.29, "colour_CIELAB": {"L*": 81, "a*": -1, "b*": 6, "C*": 6}, "sunlight_absorbed_by_an_opaque_piece_percent": 39, "daylight_through_a_10_nm_film_percent": 25, "width_of_hyperbolic_range_eV": 0.0, "absorption_of_a_small_sphere_in_water_um2_per_um3": {"400 to 700 nm": 20, "700 to 1350 nm": 4.6}, "mean_interband_ε2_from_800_to_2500_nm": 43}, "ground_state": {"method": "r²SCAN", "program": "dft", "energy_above_hull_meV_per_atom": 102, "magnetic_order": "none"}, "notes_on_the_results": {"notes": ["The free electrons' plasma energy is 2.94 eV (3.3 at 43° from c, 2.8 along b and 2.7 at 44° from a). The plasmon is given for light polarised in the direction in which the crystal conducts best. That polarisation's ε₁ first rises through zero at 0.60 eV, but with an ε₂ of 59 that is too damped to count as a plasmon. That polarisation has no plasmon up to 24 eV.", "For light polarised in the direction in which the crystal conducts best, the ε₂ of the transitions between bands is already over 1 at 0.3 eV, the lowest energy that is looked at, so no onset is given.", "At 633 nm, depending on the polarisation, the reflectance runs from 60 to 63%, a contrast of 2 points by the unrounded values.", "The absorption of a small sphere of it in water has no strong, clear peak between 0.5 and 5 eV, but rises to 68 μm² per μm³ by 5 eV. The sphere's plasmon needs ε₁ near −3.5 and a small ε₂.", "From 5.92 eV to 6.42 eV, ε₁ is negative for one polarisation and positive for another, and that is the widest of several such stretches. But to count as hyperbolic it has to be larger in size than ε₂ in both, and no such range is 0.05 eV wide. Within that stretch it comes nearest at 6.10 eV, where ε is −0.54 + 4.1i at 3° from a and 0.48 + 3.6i along b."]}, "run_times": {"this_property": ["r²SCAN single point with independent-particle optics (10 atoms, 392 k-points, 196-point k-mesh for the optics, 156 bands, k·p interpolation between the k-points): 7.8 min on 4 vCPUs (Intel Xeon)."]}}